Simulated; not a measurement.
{"formula": "CoBO3", "space_group": "R-3c", "property": "point defect", "of": {"defect": "Al on B's site"}, "method": {"name": "r²SCAN supercell at one k-point, searched from several starting structures in PBEsol, relaxed in VASP, given its energies by single points in our DFT code, corrected for its size, and set against HSE06's band edges", "program": "VASP 6.6.1 for the supercells' structures, with our DFT code for their energies, our DFT code for the band edges and the permittivity, and pydefect 0.10.1 for the correction", "known_error": "This sort of defect wasn't checked systematically, but donors' levels deeper than 0.1 eV were 0.4 eV from measured ones on average, and anion vacancies' 0.6 eV; formation energies were 0.5 eV off for Schottky and Frenkel pairs, nearly all in halides, and a like calculation of neutral oxygen vacancies was 0.8 eV off. All those tests but the oxygen vacancies' had VASP's energies for the supercells, and not our DFT code's. The cells weren't relaxed again in our DFT code, which would usually change the energies only slightly. A capture's relaxation and emission peak are more sensitive to that."}, "notes": ["The remaining notes are on the crystal's structure and ground state.", "The gap in r²SCAN is typically 20 to 30% too narrow, by our tests."], "caution": "Some of these results are doubtful; see the notes after them.", "structure": {"cell": {"a": 4.448, "c": 13.652}, "sites": [["Co", "6b", 0, 0, 0], ["B", "6a", 0, 0, 0.25], ["O", "18e", 0.3086, 0, 0.25]], "relaxed_in": "r²SCAN", "starting_structure": "a calculated one from the Open Quantum Materials Database"}, "values": {"host_band_gap_eV": 3.27, "stable_charges": [1, 0, -1], "transition_levels": [{"charges": "+1/0", "above_valence_band_eV": 1.43, "below_conduction_band_eV": 1.84}, {"charges": "0/-1", "above_valence_band_eV": 2.02, "below_conduction_band_eV": 1.25}], "formation_energy_with_fermi_level_at_valence_band_top_eV": {"+2": null, "+1": 0.5, "0": 1.93, "-1": 3.95}, "formation_energy_with_fermi_level_in_mid_gap_eV": 1.93, "growth_for_these_energies": {"chemical_potentials_from_elements_at_0_K_eV": {"Al": -7.29, "B": -5.18}, "in_equilibrium_with": ["the phases into which the crystal would decompose, in its place", "solid B₂O₃ from the Materials Project", "solid Co₂O₃ (structure by analogy)", "solid Co₃O₄ from the Materials Project", "solid Al₄B₆O₁₅ from the Materials Project"]}, "unpaired_electrons": {"+1": 1, "0": 0, "-1": 3}, "capture_of_a_carrier": {"charge_before": 1, "captures": "electron", "zero_phonon_line_eV": 1.84, "relaxation_energy_eV": 0.09, "mean_phonon_energy_meV": null, "huang_rhys_factor": null, "classical_barrier_to_nonradiative_capture_eV": null, "emission_peak_if_radiative_eV": 1.75, "emission_width_at_300_K_eV": 0.16}}, "ground_state": {"method": "r²SCAN", "program": "our DFT code", "energy_above_hull_meV_per_atom": 42, "magnetic_order": "none"}, "notes_on_the_results": {"notes": ["Charges from +4 to −2 were calculated, in a supercell of 110 atoms whose images lie 9.5 Å apart. There, at one mean-value k-point, away from Γ, VASP relaxed 22 defect structures with PBEsol, and then, with r²SCAN, the best at each charge that the defect held. A relaxation stops, often at its first step in the second functional, once it is predicted to gain under 4 meV more in the first or 8 meV in the second, and that gain is counted. One that runs out of steps may have up to 50 meV left. The size correction (after Kumagai and Oba) uses a static permittivity of 8.8.", "Aligned by the mean electrostatic potential, HSE06's valence-band top lies 1.38 eV below r²SCAN's, and its conduction-band bottom 0.75 eV above r²SCAN's, whose gap is 1.14 eV with the supercell's settings. Unless it is said below, a deep level stays put while those edges move, so its depth changes by that edge's shift.", "The formation energies and levels are from single points in our DFT code with r²SCAN, at the same k-point, on the structures that VASP relaxed: the perfect cell's and the defect's at charges of +3, +2, +1, 0 and −1, and also as the trapped hole distorts it. The elements' energies are our DFT code's too, as the chemical potentials are. The structures, the spins, the orbitals that decide which states count and the relaxation that follows a capture are VASP's. So are r²SCAN's own gap and band edges above.", "At a charge of 0, it has 6 O at 1.74 to 2.01 Å, where B had 3 O at 1.37 Å, and lies 0.8 Å off the site. At a charge of −1, with three unpaired electrons and 84% of the atoms' spin on one Co, it has 6 O at 1.75 to 1.97 Å, where B had 3 O at 1.37 Å, and lies 0.8 Å off the site. At a charge of +1, with one unpaired electron, it has 6 O at 1.75 to 1.99 Å, where B had 3 O at 1.37 Å, and lies 0.8 Å off the site.", "By these energies the crystal can't form from O₂ at 1000 K and 1 bar (−1.10 eV for O), so, of the growths that its competing phases allow, the one that needs the least of that gas is taken, whether or not it is the best. These energies put the crystal 42 meV per atom above its competing phases of other formulas, so it is taken as level with them, which narrows the chemical potentials' range or fixes them.", "At a charge of +1 the defect can capture an electron from the conduction-band bottom, which frees 1.84 eV. The atoms then move, by 0.3 amu^½ Å in mass-weighted distance, and give 0.09 eV to phonons, so the emission peaks at 1.75 eV. Of that relaxation, 0.06 eV is the correction for the cell's size, mostly for the ions' polarisation beyond it. The motion and its forces are only those within the cell. They relax too little within the cell for the phonons' energy to be told from noise, but by a classical estimate the band is 0.16 eV wide at half its height at 300 K. As it came, that energy is 86 meV, for a Huang–Rhys factor of 1.0, which is only for information. The two states' parabolas cross 8.8 eV up, which is the classical barrier to capture without light. Any error in HSE06's gap passes into these energies. With so little relaxation the barrier can't be told from noise either. In our tests in GaN, this method's emission peaks were 0.15 to 0.9 eV too low.", "The supercell's shape and volume were held, and the strain around this Al reaches its images, so the formation energies may be too high or too low.", "At a charge of +2, where it isn't stable, the last carriers may be the band's own, which only so small a cell holds near the defect. Each charge's spin was chosen at a k-point that splits degenerate levels, and in PBEsol unless another came close there, so a higher one may be the true one. An electron that might trap itself beside it wasn't sought. Only the nearest neighbours are listed, so longer bonds may be left out. The host's Co may turn high-spin beside a defect, which wasn't sought, so lower states may have been missed. HSE06 may make the gap of a non-magnetic compound of Co far too wide, as it does pyrite's by over 1 eV, so levels may lie nearer one edge or both than is given. The edges' error also passes into the formation energies of charged states, and of those with a shallow or localised carrier.", "With two or more holes, this defect may have a lower structure than the search found, since the atoms around it can then bond or move in more ways than were tried. So the values that this is likeliest to change aren't given, and the others are for the structures that were found."]}, "run_times": {"this_property": ["Our DFT code, r²SCAN single point (10 atoms, 100 k-points): 5 s on 4 vCPUs (Intel Xeon).", "Our DFT code, HSE06 single point with band energies (10 atoms, 200 k-points, bands at 2 k-points): 50 s on 16 vCPUs (Intel Xeon).", "Our DFT code, r²SCAN single point with band energies (10 atoms, 245 k-points, bands at 4 k-points): 5 s on 4 vCPUs (Intel Xeon).", "Our DFT code, r²SCAN DFPT Γ-point phonons, permittivity and Born charges with their ground state (10 atoms, 320 k-points, further k-points of its own for the field's response): 26 s on 16 vCPUs (Intel Xeon).", "pydefect, finite-size charge corrections, 30 runs: 2 to 5 s each on 4 vCPUs (AMD EPYC), summing to 84 s.", "Our DFT code, r²SCAN single point, 7 runs (110 atoms, 1 k-point): from 23 s to 20 min (spin-polarised, charged cell) on 4 vCPUs (Intel Xeon), summing to 45 min.", "Our DFT code, r²SCAN single point with band energies (10 atoms, 245 k-points, bands at 21 k-points): 6 s on 4 vCPUs (Intel Xeon).", "Its runs, timed or not, include those on the perfect crystal, and any on an element, but not those behind its hull of competing phases."]}}